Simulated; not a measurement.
{"formula": "KNaV2O6", "space_group": "C2/c", "property": "band gap under pressure", "method": {"name": "r²SCAN, from cells of slightly less and more volume with the shape and atoms relaxed, at 0 K", "program": "dft", "known_error": "In our tests of r²SCAN on nine mostly stiff crystals without moments, the gap's dE/d ln V was on average 1.0 eV from the measured one and its dE/dP 7 meV per GPa, though a soft crystal's error per GPa can be many times that."}, "notes": ["The remaining notes are on the crystal's structure and ground state.", "In a chromate or an alkali metal's vanadate, the gap in r²SCAN can be too wide, as four were by 15 to 23% in our tests."], "caution": "Some of these results are doubtful; see the notes after them.", "values": {"gap_slope_with_pressure_meV_per_GPa": -0.6, "gap_slope_with_log_volume_eV": 0.02, "least_direct_gap_slope_with_log_volume_eV": -0.07, "hydrostatic_bulk_modulus_GPa": 37.9}, "structure": {"cell": {"a": 10.572, "b": 10.009, "c": 5.797, "beta": 104.45}, "sites": [["K", "4e", 0, 0.1962, 0.25], ["Na", "4e", 0, 0.5945, 0.25], ["V", "8f", 0.214, 0.0857, 0.7788], ["O", "8f", 0.1254, 0.4137, 0.1497], ["O", "8f", 0.153, 0.0148, 0.0161], ["O", "8f", 0.1562, 0.2367, 0.7154]], "relaxed_in": "r²SCAN", "starting_structure": "a measured one from the Crystallography Open Database"}, "ground_state": {"method": "r²SCAN", "program": "dft", "energy_above_hull_meV_per_atom": 0, "band_gap_eV": 3.64, "magnetic_order": "none"}, "notes_on_the_results": {"notes": ["With 2% less and more volume (steps of 0.02 in ln V), and the shape and atoms relaxed, the pressure changes by +0.80 and −0.71 GPa, which is a bulk modulus of 37.9 GPa. Each 1% of volume changes a by 0.30%, b by 0.50% and c by 0.22%, and the angles too.", "The r²SCAN gap changes by 0 meV when squeezed and by +1 meV when stretched, so dE/d ln V is 0.02 eV and dE/dP is −0.6 meV per GPa.", "The least direct gap changes by +2 meV when squeezed and by −1 meV when stretched, so its dE/d ln V is −0.07 eV and its dE/dP is 1.9 meV per GPa.", "A slope of under 1 eV in the volume is within the method's error, so even its sign is unsure."]}, "run_times": {"this_property": ["r²SCAN relaxation in a fixed cell, 7 runs (20 atoms, 144 k-points): from 14 s (2 steps) to 30 s (5 steps) on 16 vCPUs (AMD EPYC), summing to 2.7 min.", "r²SCAN single point with band energies, 3 runs (20 atoms, 36 k-points, bands at 61 k-points): 9 to 10 s each on 16 vCPUs (AMD EPYC), summing to 29 s.", "Together these used 50 vCPU-minutes."]}}